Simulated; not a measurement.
{"property": "adsorption energy", "adsorbate": "HI", "adsorbate_name": "hydrogen iodide", "adsorbate_formula": "HI", "surface": "bare W(110)", "series": ["Adsorption of the hydrogen halides on bare W(110), changing the halogen", "Adsorption of HI on the close-packed faces of bare metals, changing the metal", "Adsorption of HI on the metals, nitrides and oxides that meet in selective deposition, changing the surface"], "definition": "The energy of the slab with one adsorbate, less those of the relaxed clean slab and the free adsorbate, so that a negative one means binding. It has no zero-point, thermal or spin–orbit term.", "method": "Plane-wave PAW DFT, with a dipole correction and Gaussian smearing of 0.2 eV, extrapolated to none. r²SCAN+rVV10 relaxed the slabs at a cutoff of 570 eV with a Γ-centred 3×3 mesh. rev-vdW-DF2, vdW-DF2 and RPBE each relaxed the lowest structure and its references again, with no search of its own (so a looser form may be lower in it) and with the slab scaled to its own lattice, at 510 eV (570 for vdW-DF2). The free adsorbate is in a box, at Γ with 0.01 eV of smearing. The DFT code's cutoffs are the middle of a smooth edge, and its single points have its search for lower electronic states. The slab's runs have no spin.", "slab": "The slab was cut from the bulk crystal, with 4 atomic layers. The lowest 2 are held at the bulk's places. Its cell has 64 W, and one adsorbate on one side, which is 0.88 per nm².", "search": "The learned potential PET-MAD with D3 and another learned potential proposed poses from 208 starts and 24 further moves. DFT took a few steps in 12 trials, and went on to relax 5. The search was for the whole molecule, and didn't look for its reactions, whose products may lie much lower. Starts were put in contact, so a barrier may lie between the gas and a structure here.", "known_errors": "Against 16 measured energies of NH₃ and small organic molecules on Cu, Ag, Au and Pt, r²SCAN+rVV10 failed our check. It missed them by 0.22 eV on average (31% of their mean), always binding too strongly, and changes between like cases by 0.22 eV (42%). The other methods' errors in the energies were 11% in rev-vdW-DF2, 34% in vdW-DF2 and 55% in RPBE (4 cases). Against the RPA on its own structures, on Cu, Ru, Mo and TiN, r²SCAN+rVV10 bound molecules more strongly by 0.42 eV on average (44%, in 38 cases), and atoms and radicals by 0.45 eV (12%, in 17). rev-vdW-DF2 did so by 21% and 13%. In 70 random cases, two searches that were at least as thorough as this one differed by over 0.05 eV in five (by up to 1.2 eV, or about 50%), and in a sixth only one of them found a minimum with the molecule whole. So a lower structure is missed in a few per cent or more. In 25 cases, 1.3 to 2 times the area moved the energy by 0.02 eV on average (1%), and 0.19 at most. On ten metallic faces two more held layers moved CO's and O's energies by 0.06 eV on average (2%), and by 0.13 at most.", "adsorption_energy_eV": {"r²SCAN+rVV10": -0.98, "rev-vdW-DF2": -0.84, "vdW-DF2": -0.3, "RPBE": -0.3}, "agreement": "The 4 functionals agree on the sign. They span 0.68 eV, or 69% of r²SCAN+rVV10's value.", "lower_product_from_another_start": {"about": "So in r²SCAN+rVV10 the whole adsorbate is at best metastable. The barrier to this wasn't calculated and may be high, and other products may lie lower.", "binding": "It is split into I (bonded to the surface's W) and H (bonded to the surface's W). Within the adsorbate 1 I–H bond opened.", "energy_from_the_same_zero_eV": {"r²SCAN+rVV10": -3.63, "rev-vdW-DF2": -3.24, "vdW-DF2": -2.53, "RPBE": -2.65}}, "log10_of_the_desorption_rate_per_s": {"about": "Only an estimate, which takes the binding energy for the barrier. Its prefactor of 1e15 per second is assumed, and could be off by two or three powers of ten. Each 0.1 eV of error in the energy is about another, and r²SCAN+rVV10 mostly binds too strongly, so the true rate is probably higher, and may lie outside the range. A reaction may come first.", "150 °C": {"r²SCAN+rVV10": 3, "range_over_the_functionals": [3, 11]}, "300 °C": {"r²SCAN+rVV10": 6, "range_over_the_functionals": [6, 12]}}, "in_r²SCAN+rVV10": {"geometry": {"about": "A bond here is a distance within 0.4 Å of the sum of two covalent radii, or 0.3 Å with H.", "binding": "Its I is bonded to 2 W of the surface.", "bonds_to_the_surface": {"adsorbate I to surface W": {"ang": [2.81, 2.83], "bond_index_ICOBI": [0.36, 0.34]}}, "height_of_its_lowest_I_over_the_outermost_W_ang": 2.48, "its_most_changed_bonds_free_and_adsorbed_ang": {"I–H": [[1.612, 1.706]]}, "largest_move_in_the_slab_but_for_H_ang": {"W": 0.06}, "shortest_distance_to_its_periodic_images_ang": 9.52}, "parts_of_the_energy_eV": {"straining_the_slab": 0.07, "straining_the_adsorbate": 0.07, "joining_the_two_in_those_shapes": -1.12}, "rVV10's_term_within_the_whole_eV": -0.31, "bader_charges_e": {"net_on_the_adsorbate's_atoms": -0.07, "at_its_closest_bonds_before_and_after": {"adsorbate I": [0.06, 0.04], "surface W": [-0.06, 0.02]}}, "dipole_of_the_free_adsorbate_debye": 0.48, "work_function_clean_and_covered_eV": [4.99, 4.4], "d_band_centre_of_the_clean_site_from_the_fermi_level_eV": {"W": 0.0}, "vibrations": {"about": "Harmonic and unscaled. The slab is fixed but for atoms bonded to the adsorbate (unless 6.5 or more times as heavy as their partner), so some modes are partly the slab's. The zero-point change is with all of it fixed. The adsorbed list has only modes with over 12% of their kinetic energy on the adsorbate. Modes against the surface are rough, and those under 100 cm⁻¹ aren't listed.", "free_per_cm": [2319], "adsorbed_per_cm": [1686, 466, 386, 160], "change_of_zero_point_energy_on_adsorption_eV": 0.03}, "other_relaxed_structures": [{"binding": "Its I is bonded to 1 W of the surface.", "closest_bonds": ["adsorbate I to surface W, 2.81 Å"], "energy_from_the_same_zero_eV": -0.77}], "structure": {"about": "In Å, from the slab's nearest atom, with z along the outward normal.", "cell_ang": [[10.951, 0.0, 0.0], [-3.65, 10.325, 0.0], [0.0, 0.0, 24.0]], "adsorbate": ["I 0.31 -1.35 2.44", "H 1.78 -0.87 3.17"], "nearest_atoms_of_the_slab": ["W 0.00 0.00 0.00", "W 0.96 -2.63 0.00", "W 2.79 -0.02 -0.07", "W -1.83 -2.63 -0.06", "W 3.68 -2.60 -0.04", "W -2.73 -0.04 -0.04", "W 1.85 2.56 -0.05", "W -0.89 -5.20 -0.04", "W -0.89 2.55 -0.04", "W -0.89 -1.32 -2.20"]}}, "as_the_other_functionals_relaxed_it": {"rev-vdW-DF2": {"lattice_longer_by_percent": 0.3, "bond_from_its_I_to_W_ang": 2.83}, "vdW-DF2": {"lattice_longer_by_percent": 2.7, "bond_from_its_I_to_W_ang": 3.05}, "RPBE": {"lattice_longer_by_percent": 1.1, "bond_from_its_I_to_W_ang": 2.87}}, "orbital_levels_from_the_vacuum_eV": {"about": "An empty level within 1.2 eV of the vacuum is left out.", "r²SCAN+rVV10": {"free_adsorbate": {"highest_filled": -7.08, "lowest_empty": -1.46}}}, "runs_below": "They are those on the slab with its adsorbate, and any that ran out of memory. The references' had like inputs, and are left out with their warnings. The first steps were stopped after six on purpose, which the DFT code can call a failure.", "run_times": ["relaxations with a learned potential, and not DFT (66 atoms): 13 s on one shared H100.", "search for poses with the learned potential PET-MAD-S 1.6.0 and D3 (66 atoms): 185 s on 16 vCPUs (Intel Xeon).", "r²SCAN+rVV10 first steps from several poses in the DFT code, 4 runs (66 atoms): 552 to 1,133 s each on 8 vCPUs (AMD EPYC, Intel Xeon).", "r²SCAN+rVV10 relaxation, 3 runs (66 atoms): 157 to 377 s each on 8 vCPUs (AMD EPYC).", "r²SCAN+rVV10 forces at displaced structures, for vibrations, in the DFT code (66 atoms): 1,942 s on 8 vCPUs (AMD EPYC).", "r²SCAN+rVV10 single point, 3 runs (66 atoms): 480 to 853 s each on 8 vCPUs (Intel Xeon).", "rev-vdW-DF2 relaxation, 2 runs (66 atoms): 184 to 502 s each on 8 vCPUs (AMD EPYC, Intel Xeon).", "rev-vdW-DF2 single point, 2 runs (66 atoms): 79 to 80 s each on 8 vCPUs (AMD EPYC).", "vdW-DF2 relaxation, 2 runs (66 atoms): 373 to 532 s each on 8 vCPUs (AMD EPYC, Intel Xeon).", "vdW-DF2 single point, 2 runs (66 atoms): 94 to 146 s each on 8 vCPUs (AMD EPYC, Intel Xeon).", "RPBE relaxation, 2 runs (66 atoms): 295 to 322 s each on 8 vCPUs (AMD EPYC, Intel Xeon).", "RPBE single point, 2 runs (66 atoms): 67 to 77 s each on 8 vCPUs (AMD EPYC)."]}